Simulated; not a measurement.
{"fragment": "CH2CH2CHC", "formula": "C4H5", "face": "Ru(0001)", "about": "Part of a network of reactions for the thermal atomic layer deposition of Ru on itself. The slab was cut from the crystal at rev-vdW-DF2's lattice (a = 2.711, c = 4.276 Å), and is 6.4 Å thick, with its lowest 50% of atoms held. In rev-vdW-DF2's tests of this slab with Cl, CO and an adatom, a finer k-mesh than the energies' moved an energy of adsorption by up to 0.01 eV (0.5%), a wider cell (where the site was the same) by 0.01 eV (0.6%), and more held layers by 0.07 eV (3.3%), where the percentages are of those energies' mean size.", "method": "Plane-wave PAW DFT. rev-vdW-DF2 made the structures and vibrations, from starts that learned potentials proposed, and r²SCAN+rVV10, optB88-vdW and RPBE are single points on those structures. optB88-vdW is close kin to rev-vdW-DF2, so their agreement shows little, and RPBE has no dispersion, so it binds large fragments too weakly. A star marks what is adsorbed. Each fragment is alone in its cell on a clean face, where a film that grows is crowded and rough. Energies are electronic, with no zero-point energy unless they say so. The slab is Ru64, with its lowest 32 atoms held, in a cell of 1.02 nm² by 22.5 Å, with a dipole correction. Its k-mesh is 2×2 shifted for structures and 3×3 shifted for energies, which are extrapolated from a Gaussian smearing of 0.2 eV. Each energy had a search for lower electronic states. rev-vdW-DF2's also tested for a magnet, and the other methods have spin only where it found one. Free molecules and solids were relaxed in rev-vdW-DF2 too, in cells and meshes of their own, and each method has one cutoff for them and the slab. Atoms count as bonded within 1.22 times the sum of their covalent radii plus 0.1 Å, and hollows of different stacking aren't told apart. Wavenumbers are with the slab held still, so by the reduced mass the stretch of a bond to one of its atoms is too low, by up to about half where that atom is much the lighter.", "search": "The learned potential PET-MAD relaxed 112 starts, which were made by docking it at random sites. It then tried 64 changes to the lowest. Another learned potential relaxed 144 more starts. DFT relaxed 5 of the proposed structures.", "known_errors": ["Against 9 binding energies of H, O and small molecules on Ru, Rh and Ir, derived from measurements, the mean absolute error was 0.33 eV (29% of the mean size) in rev-vdW-DF2, 0.49 (43%) in r²SCAN+rVV10, 0.33 (29%) in optB88-vdW and 0.29 (25%) in RPBE. In rev-vdW-DF2, all of them were too strong. RPBE's error is mostly that of NH₃ and two alkanes, which it binds too weakly or not at all. In rev-vdW-DF2, 7 differences between them of over 0.2 eV (0.61 on average) were 25% off, and 100% had the right sign. So rev-vdW-DF2 missed our pass mark (0.2 eV and 25%, with differences under 50% off and 85% right in sign). Trends between faces are barely tested. No measured case had a halogen, a precursor or a large ligand, or was on Mo or a compound.", "A random 75 early fragments were searched again, about three times as hard and from another seed. In rev-vdW-DF2 that found a state over 0.1 eV lower (3% of a mean formation energy) in 6 of them, by at most 0.8 eV. The larger ones among them had had about 50 to 65 starts on PET-MAD, where later ones have 112."], "first_starts_that_became_something_else_on_PET-MAD": {"cyclo[CH(C)CH2CH2]*": 11, "cyclo[CCH2CH2CH]*": 3, "CH2CHCHC* + H*": 1, "CH2CH2CCH*": 1, "others": 1}, "formation_energy_eV": {"reaction": "4 CH4(g) → CH2CH2CHC* + 5.5 H2(g)", "rev-vdW-DF2": 2.72, "r²SCAN+rVV10": 2.98, "optB88-vdW": 2.85, "RPBE": 4.32, "range": "1.60 eV, 50% of their mean size (0.26 eV without RPBE)", "signs": "agree"}, "in_rev-vdW-DF2": {"bonded": "C to 3 Ru; C to 1 Ru; C to 2 Ru; H to 1 Ru", "bonds_to_the_slab_Å": {"C1–Ru(s)": [2.0, 2.03, 2.08], "C2–Ru(s)": [2.24], "C7–Ru(s)": [2.15, 2.46], "H8–Ru(s)": [1.96]}, "own_bonds_Å": {"C1–C2": 1.42, "C2–H3": 1.1, "C2–C4": 1.52, "C4–H5": 1.1, "C4–H6": 1.1, "C4–C7": 1.54, "C7–H8": 1.16, "C7–H9": 1.1}, "bader_charge_e": -0.74, "bader_charges_e": {"C1": -0.51, "C2": -0.1, "H3": 0.04, "C4": 0.06, "H5": 0.02, "H6": 0.01, "C7": -0.24, "H8": -0.04, "H9": 0.02}, "work_function_eV": {"clean": 5.3, "with_it": 4.78}, "d_band_centre_of_the_bonded_atoms_when_clean_eV": -1.46, "largest_move_of_a_slab_atom_Å": 0.11, "wavenumbers_cm-1": "134 168 236 297 362 415 474 505 547 632 787 839 881 992 1059 1124 1189 1203 1265 1324 1377 1408 2329 2902 2913 2950 3014", "poses_and_their_eV_above_it_on_the_structures_mesh": [["C to 3 Ru; C to 1 Ru; C to 2 Ru; H to 1 Ru", 0.0], ["C to 3 Ru; C to 1 Ru; C to 2 Ru", 0.13], ["C to 3 Ru; C to 1 Ru (×2)", 0.16], ["C to 3 Ru; C to 1 Ru; C to 2 Ru; H to 1 Ru", 0.22]], "structure_Å": "C1 0.00 0.00 1.27; C2 -0.98 -0.50 2.17; H3 -0.74 -1.42 2.71; C4 -2.05 0.38 2.80; H5 -1.63 1.37 3.02; H6 -2.35 -0.07 3.76; C7 -3.31 0.58 1.93; H8 -3.86 -0.44 1.95; H9 -4.04 1.24 2.44; Ru(s) -1.39 -0.88 0.00; Ru(s) 1.40 -0.86 0.09; Ru(s) -0.02 1.60 0.07; Ru(s) -2.77 1.49 0.05; Ru(s) -4.05 -0.81 0.04"}, "run_times": ["a search for a fragment's poses with the learned potential PET-MAD (73 atoms): 556 s on 16 vCPUs (Intel Xeon).", "relaxations with a learned potential, and not DFT (73 atoms): 11 s on one shared H100.", "rev-vdW-DF2 relaxation of a slab, 6 runs (64 to 73 atoms): 29 to 88 s each on 16 vCPUs (AMD EPYC).", "rev-vdW-DF2 single point on a slab, with a search for lower electronic states, 3 runs (64 to 73 atoms): 16 to 310 s each on 16 vCPUs (AMD EPYC).", "r²SCAN+rVV10 single point on a slab, with a search for lower electronic states, 2 runs (64 to 73 atoms): 130 to 133 s each on 16 vCPUs (AMD EPYC).", "optB88-vdW single point on a slab, with a search for lower electronic states, 2 runs (64 to 73 atoms): 32 to 77 s each on 16 vCPUs (AMD EPYC, Intel Xeon).", "RPBE single point on a slab, with a search for lower electronic states, 2 runs (64 to 73 atoms): 24 to 78 s each on 16 vCPUs (AMD EPYC).", "rev-vdW-DF2 force constants of an adsorbate by finite differences in the DFT code, 2 runs (73 atoms): 291 to 442 s each on 16 vCPUs (AMD EPYC)."]}